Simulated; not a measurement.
{"formula": "CuAlTeSe", "space_group": "I2_12_12_1", "property": "phonon spectrum", "method": {"name": "harmonic phonons by finite displacements in r²SCAN", "program": "The DFT code for the forces and phonopy 4.13 for the interpolation, with our own scripts for the force constants and sums", "known_error": "In our tests of r²SCAN on insulators without moments, the highest optical frequency at Γ, without any longitudinal shift, was typically 1.3% from the measured one (91 crystals) and the entropy at 298 K 1.2% (62), with nine in ten within about 6 and 4%, but one soft polar mode was 30% too low."}, "notes": ["The force constants are from frozen waves at 5 distinct wavevectors, on a superlattice that is at least 11 Å across.", "The LO–TO splitting is from Born charges and ε∞ found by perturbation theory with r²SCAN.", "The optical frequencies at Γ are without the shift of the longitudinal modes.", "The sums over the modes are given whether or not the crystal survives to each temperature, and leave out anharmonicity and thermal expansion.", "An instability between the calculated wavevectors could be missed, as could a weak one to a uniform strain.", "The Debye temperature is that of a Debye spectrum with the same mean frequency, and can lie far from the usual one, which rests on the sound waves.", "The dispersion's lines are in the reciprocal axes of the conventional cell, and run from Γ up to the wave that doubles the primitive cell. A point with * is interpolated, which is least sure for the lowest branches, and can make a real mode imaginary. At ζ = 0 the longitudinal modes have their shift for that direction.", "Wavevectors q are in the reciprocal axes of the conventional cell.", "The values leave out spin–orbit coupling.", "The remaining notes are on the crystal's structure and ground state.", "r²SCAN puts Cu's and Ag's filled d levels too high, so such a compound's gap is typically 0.6 to 1.1 eV too narrow, and can close.", "With spin–orbit coupling a gap in r²SCAN is usually too narrow, so it needn't be nearer the real one than the gap without."], "structure": {"cell": {"a": 5.835, "b": 5.831, "c": 11.495}, "sites": [["Cu", "4c", 0, 0.25, 0.1362], ["Al", "4c", 0, 0.25, 0.6341], ["Te", "4b", 0.25, 0.0091, 0], ["Se", "4a", 0.7447, 0, 0.25]], "relaxed_in": "r²SCAN", "starting_structure": "a calculated one from the Open Quantum Materials Database"}, "values": {"has_imaginary_modes": false, "highest_frequency_cm-1": 359, "optical_frequencies_at_gamma_cm-1": [60, 60, 84, 88, 91, 105, 143, 153, 154, 155, 170, 171, 173, 175, 180, 307, 310, 313, 334, 336, 340], "highest_longitudinal_frequency_at_gamma_cm-1": 358, "frequencies_at_zone_boundary_cm-1": {"q = (1/2, 1/2, 0)": [47, 49, 53, 55, 58, 66, 87, 90, 128, 137, 143, 149, 163, 165, 171, 172, 178, 182, 310, 313, 328, 335, 346, 348], "q = (0, 0, 1)": [49, 52, 58, 66, 69, 73, 74, 86, 108, 123, 145, 154, 167, 167, 170, 171, 175, 177, 300, 310, 334, 343, 354, 357], "q = (0, 1/2, 1/2)": [53, 56, 64, 70, 71, 81, 91, 96, 117, 117, 145, 147, 161, 166, 168, 174, 176, 179, 306, 309, 324, 332, 334, 359], "q = (1/2, 0, 1/2)": [53, 55, 61, 70, 71, 83, 88, 102, 112, 121, 138, 150, 162, 168, 170, 171, 175, 179, 308, 308, 321, 331, 337, 358]}, "dispersion_cm-1": {"(ζ, 0, 0)": {"ζ = 0": [0, 0, 0, 60, 60, 84, 88, 91, 105, 145, 153, 155, 155, 170, 172, 173, 175, 179, 307, 310, 319, 334, 340, 356], "ζ = 1/4*": [35, 38, 53, 63, 65, 80, 85, 92, 103, 140, 144, 156, 160, 170, 170, 174, 174, 177, 305, 311, 322, 334, 334, 357], "ζ = 1/2*": [53, 57, 58, 67, 80, 81, 87, 99, 105, 131, 133, 152, 162, 168, 170, 171, 175, 179, 306, 312, 321, 331, 337, 358], "ζ = 3/4*": [52, 57, 59, 71, 72, 76, 79, 91, 114, 126, 139, 151, 164, 168, 168, 171, 176, 178, 303, 314, 326, 333, 349, 358], "ζ = 1": [49, 52, 58, 66, 69, 73, 74, 86, 108, 123, 145, 154, 167, 167, 170, 171, 175, 177, 300, 310, 334, 343, 354, 357]}, "(0, ζ, 0)": {"ζ = 0": [0, 0, 0, 60, 60, 84, 88, 91, 105, 143, 153, 155, 155, 171, 172, 173, 175, 179, 307, 313, 314, 336, 340, 358], "ζ = 1/4*": [34, 38, 55, 62, 64, 82, 84, 91, 105, 134, 149, 157, 159, 167, 171, 173, 175, 180, 305, 312, 318, 334, 337, 358], "ζ = 1/2*": [52, 58, 62, 62, 81, 82, 91, 92, 111, 124, 141, 155, 156, 167, 168, 174, 174, 180, 306, 310, 324, 333, 334, 359], "ζ = 3/4*": [53, 56, 60, 67, 73, 80, 81, 87, 113, 129, 138, 153, 159, 167, 171, 172, 173, 180, 304, 312, 330, 333, 347, 358], "ζ = 1": [49, 52, 58, 66, 69, 73, 74, 86, 108, 123, 145, 154, 167, 167, 170, 171, 175, 177, 300, 310, 334, 343, 354, 357]}, "(0, 0, ζ)": {"ζ = 0": [0, 0, 0, 60, 60, 84, 88, 91, 105, 143, 153, 155, 155, 170, 171, 173, 177, 180, 310, 313, 334, 336, 338, 340], "ζ = 1/4*": [17, 19, 30, 59, 61, 83, 86, 89, 102, 143, 153, 154, 156, 169, 170, 171, 178, 181, 307, 312, 337, 337, 341, 341], "ζ = 1/2*": [33, 35, 57, 58, 62, 81, 83, 84, 96, 144, 148, 153, 160, 168, 168, 171, 177, 181, 303, 311, 335, 342, 344, 348], "ζ = 3/4*": [45, 48, 58, 62, 68, 76, 78, 89, 94, 135, 145, 154, 164, 167, 170, 170, 175, 179, 300, 310, 334, 343, 351, 355], "ζ = 1": [49, 52, 58, 66, 69, 73, 74, 86, 108, 123, 145, 154, 167, 167, 170, 171, 175, 177, 300, 310, 334, 343, 354, 357]}}, "density_of_states": {"bin_width_cm-1": 20, "percent_of_modes": [0, 1, 11, 12, 10, 3, 6, 9, 21, 3, 0, 0, 0, 0, 0, 8, 10, 7]}, "mean_frequency_cm-1": 170, "mean_frequency_by_element_cm-1": {"Cu": 115, "Al": 293, "Te": 121, "Se": 151}, "debye_temperature_of_the_mean_frequency_K": 326, "widest_gap_cm-1": 117, "branch_groups": [{"branches": 18, "range_cm-1": [0, 183], "kinetic_energy_percent": {"Cu": 33, "Te": 31, "Se": 30}}, {"branches": 6, "range_cm-1": [300, 359], "kinetic_energy_percent": {"Al": 84}}], "zero_point_energy_meV_per_atom": 31.6, "vibrational_free_energy_meV_per_atom": {"50 K": 31, "100 K": 26, "200 K": 5, "298 K": -27, "600 K": -168, "1000 K": -413}, "vibrational_entropy_J_per_K_mol_atoms": {"50 K": 5.1, "100 K": 13.5, "200 K": 26.7, "298 K": 35.6, "600 K": 52.4, "1000 K": 65.0}, "isochoric_heat_capacity_J_per_K_mol_atoms": {"50 K": 8.6, "100 K": 15.8, "200 K": 21.5, "298 K": 23.2, "600 K": 24.5, "1000 K": 24.8}, "isochoric_specific_heat_at_298_K_J_per_g_K": 0.313, "mean_on_site_force_constant_N_per_m": {"Cu": 59, "Al": 148, "Te": 145, "Se": 131}, "rms_displacement_along_one_axis_at_298_K_Å": {"Cu": 0.133, "Al": 0.101, "Te": 0.098, "Se": 0.099}, "rms_displacement_along_one_axis_at_0_K_Å": {"Cu": 0.054, "Al": 0.053, "Te": 0.038, "Se": 0.043}, "rms_displacement_by_axis_at_298_K_Å": {"Cu": {"a": 0.134, "b": 0.135, "c": 0.129}, "Al": {"a": 0.104, "b": 0.1, "c": 0.1}, "Te": {"a": 0.1, "b": 0.095, "c": 0.098}, "Se": {"a": 0.098, "b": 0.098, "c": 0.1}}}, "ground_state": {"method": "r²SCAN", "program": "dft", "energy_above_hull_meV_per_atom": 26, "magnetic_order": "none"}, "notes_on_the_results": {"notes": ["The zone's boundary is listed only where a wave doubles the cell. The softest mode there has 57% of its kinetic energy on Te and 34% on Cu. Cu moves furthest."]}, "run_times": {"this_property": ["r²SCAN single point, 15 runs (8 atoms, 128 k-points): 18 to 28 s each on 4 vCPUs (AMD EPYC), summing to 6.2 min.", "r²SCAN single point, 44 runs (16 atoms, 64 k-points): 15 to 58 s each on 16 vCPUs (AMD EPYC), summing to 14 min.", "r²SCAN DFPT permittivity and Born charges with their ground state (8 atoms, 128 k-points, further k-points of its own for the field's response): 54 s on 16 vCPUs (AMD EPYC).", "phonopy, phonon spectrum and thermal properties from given force constants (8 atoms): 3 s on 4 vCPUs (Intel Xeon).", "phonopy, phonon density of states from given force constants (8 atoms): 2 s on 4 vCPUs (Intel Xeon).", "phonopy, phonon dispersion from given force constants (8 atoms): 2 s on 4 vCPUs (Intel Xeon).", "Together these used 4.4 vCPU-hours."]}}